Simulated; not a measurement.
{"material": "amorphous Zn₄₈Ge₃₀Ga₁₂W₁₀ oxide", "nominal_atomic_percent": {"Ga": 4.69, "Ge": 11.72, "O": 60.94, "W": 3.91, "Zn": 18.75}, "how_its_cells_were_made": "The learned potential PET-MAD-S 1.6 cooled 6 melts of about 100 atoms (starting temperature 2800 to 3600 K) at 62 to 80 K/ps, with its pressure corrected to DFT's, to 45% of their starting temperature, and then to 300 K in a few ps. VASP, in r²SCAN+rVV10 without spin, then relaxed each glass's atoms and volume at 0 K. Springs kept the hot anions from pairing. So fast a quench leaves more disorder than a real glass has, and the composition may really crystallise or unmix.", "cell": "Number 2 of 6. One cell's values scatter about the glass's.", "atoms_in_the_cell": {"Ga": 6, "Ge": 11, "O": 62, "W": 4, "Zn": 19}, "structure": {"method": "A learned potential's quench, last relaxed in r²SCAN+rVV10 by our DFT code.", "cubic_cell_side_angstrom": 11.047, "positions_angstrom": {"Ga": [[4.62, 8.28, 5.16], [4.07, 6.49, 2.81], [7.0, 7.21, 9.16], [9.27, 5.19, 3.44], [0.3, 2.48, 4.89], [7.0, 2.01, 8.92]], "Ge": [[6.16, 4.19, 3.1], [1.19, 4.98, 6.89], [10.09, 9.26, 0.17], [0.96, 1.09, 2.53], [9.02, 2.37, 3.22], [3.15, 10.14, 6.72], [9.94, 5.8, 8.74], [1.43, 6.0, 2.43], [5.44, 3.05, 6.7], [5.81, 6.19, 6.32], [4.36, 7.63, 11.04]], "O": [[10.16, 3.6, 3.95], [0.09, 8.86, 4.59], [9.59, 4.87, 10.23], [0.76, 6.31, 5.91], [8.6, 9.34, 3.51], [8.84, 6.83, 4.22], [10.5, 8.52, 1.8], [2.85, 9.02, 5.17], [5.42, 5.62, 3.7], [4.88, 9.58, 6.51], [4.38, 6.27, 1.04], [8.6, 6.7, 8.08], [2.44, 5.26, 8.07], [6.47, 7.61, 5.47], [0.66, 9.58, 10.55], [1.01, 5.94, 0.75], [8.91, 2.69, 1.51], [1.39, 3.52, 5.93], [4.78, 8.28, 3.26], [5.94, 8.08, 10.48], [5.38, 2.83, 8.47], [3.13, 7.29, 9.84], [6.24, 0.35, 9.32], [1.48, 10.5, 2.26], [8.85, 5.41, 1.57], [10.7, 2.0, 9.74], [2.04, 3.75, 10.67], [10.64, 4.51, 7.71], [6.41, 10.28, 1.19], [2.45, 8.76, 7.69], [8.34, 2.07, 7.77], [10.81, 9.19, 7.39], [9.27, 7.86, 10.64], [1.85, 0.18, 6.03], [7.99, 1.33, 4.12], [10.41, 1.55, 6.21], [8.02, 10.24, 6.42], [7.77, 2.8, 10.39], [1.79, 2.11, 3.71], [3.69, 0.47, 7.71], [7.45, 9.0, 8.73], [6.45, 4.17, 1.35], [6.19, 1.57, 6.15], [5.9, 10.42, 3.95], [1.79, 2.28, 8.45], [3.88, 3.13, 5.95], [5.13, 2.81, 3.43], [7.1, 5.58, 10.25], [10.47, 1.14, 3.4], [2.82, 0.87, 10.55], [9.03, 10.63, 0.06], [2.71, 4.96, 3.05], [6.34, 4.52, 6.23], [0.33, 6.71, 9.17], [0.64, 1.63, 0.91], [7.8, 3.99, 3.69], [4.11, 6.62, 5.94], [4.04, 0.32, 2.31], [10.89, 6.25, 3.16], [3.87, 9.15, 0.87], [5.64, 6.61, 8.03], [2.35, 7.46, 2.79]], "W": [[5.08, 10.0, 2.31], [9.89, 8.15, 3.51], [7.9, 4.4, 0.24], [1.49, 2.17, 10.19]], "Zn": [[1.94, 5.67, 10.03], [7.27, 9.34, 4.92], [7.12, 9.92, 10.46], [1.93, 9.19, 3.53], [10.23, 6.39, 0.45], [2.6, 1.91, 6.74], [6.35, 10.27, 7.58], [0.03, 10.84, 6.53], [4.39, 0.99, 9.35], [10.15, 2.59, 7.95], [9.55, 1.46, 0.18], [0.95, 8.55, 8.94], [3.57, 6.94, 7.92], [3.3, 3.4, 4.07], [2.26, 10.22, 0.47], [8.97, 8.85, 7.6], [6.03, 1.31, 4.23], [1.18, 8.08, 6.2], [8.28, 1.14, 6.08]]}}, "density": {"method": "The volume that VASP's r²SCAN+rVV10 gave after the learned potential's quench.", "known_error": "It was 4% from the measured density (root mean square) in 45 oxide glasses and dense films.", "g_per_cm3": 5.16}, "thermal_conductivity": {"method": "Calculated by the harmonic theory of Allen and Feldman, in r²SCAN+rVV10 without spin, by our plane-wave PAW DFT code. That relaxed the cell's atoms again at its volume, to 0.003 eV/Å, and found its force constants by perturbation theory, at 500 eV and Γ. They were interpolated to 4×4×4 wavevectors, with the long-ranged forces of the Born charges. A mode's diffusivity sums its couplings to the others by the heat flux, and we gave that sum's delta function a Gaussian's standard deviation of 1 meV, which is four spacings of the lower half of the modes. The modes have Bose–Einstein statistics, and the structure is frozen at every temperature. Anharmonicity, the long free paths of sound waves, any electrons' heat and a film's interfaces are left out.", "known_error": "It usually reads low, and it failed its check on films. For about 55 bulk oxide glasses at room temperature, it gave a median 0.8 of the measured value, and 0.65 to 1.1 for eight in ten. About a quarter of those were measured as diffusivities, which we multiplied by our own heat capacities. For 19 oxide and nitride films the median was 0.8 too, but that range was 0.5 to 1.6, and it predicted the changes between one laboratory's films no better than assuming none. In–Zn and In–Ga–Zn oxides read 0.45 to 0.75, and no oxide of Hf or Zr could be checked. Other temperatures are nearly unchecked, and the cold values can be much lower still, as Si₃N₄'s was at 100 K.", "at_300_k_w_per_m_k": 0.643, "along_x_y_and_z_at_300_k_w_per_m_k": [0.64, 0.621, 0.667], "by_temperature_w_per_m_k": {"100 K": 0.388, "150 K": 0.496, "200 K": 0.564, "250 K": 0.61, "300 K": 0.643, "400 K": 0.683, "500 K": 0.706, "600 K": 0.72}}, "dielectric_response": {"method": "Perturbation theory in r²SCAN+rVV10 by our DFT code, on a shifted 2×2×2 mesh, with the ions' part from the harmonic modes at Γ. One soft mode can dominate that part in a cell.", "known_error": "These weren't themselves checked against measurements. In 356 oxide cells both constants were a median 2% above those of a method in VASP, whose static constant erred by about 25% against measured oxides. That one was 1.6 to 1.8 times too high for five of nine films with much La or Zr, and only 0.4 to 0.6 of the four highest measured constants, those of Nb₂O₅, SrTa₂O₆, LaLuO₃ and a bismuth borate.", "electronic_dielectric_constant": 3.49, "static_dielectric_constant": 9.98, "mean_born_charges_e": {"Ga": 3.07, "Ge": 3.35, "O": -1.89, "W": 5.02, "Zn": 2.2}}, "run_times": ["r²SCAN+rVV10 relaxation, perturbation theory with a field and Allen–Feldman sums in our DFT code (102 atoms): 711 s on 16 vCPUs (AMD EPYC)."]}